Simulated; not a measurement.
{"formula": "Ag3TaSe3S", "space_group": "R3m", "property": "lattice thermal conductivity", "of": {"temperature_K": 600}, "method": {"name": "the phonons' Boltzmann equation with three-phonon, four-phonon and isotope scattering, and wave-like tunnelling between branches, on forces from r²SCAN+rVV10", "program": "The DFT code, phono3py 4.13 and FourPhonon 1.3, with our own scripts for the force constants", "known_error": "In our tests near 300 K, some in PBEsol, crystals that were too anharmonic for this method or had imaginary modes came out at 0.3 to 4 times the measured value."}, "notes": ["Se and S are ordered here on sites with like surroundings, over which a real sample may mix them at random. The conductivity is the ordered model's. Scattering by disorder is left out, so the disordered alloy's may be several times lower, above all where it mixes unlike masses.", "Wavevectors q are in the reciprocal axes of the conventional cell.", "The values leave out spin–orbit coupling.", "The remaining notes are on the crystal's structure and ground state.", "r²SCAN+rVV10 puts Cu's and Ag's filled d levels too high, so such a compound's gap is typically 0.6 to 1.1 eV too narrow, and can close."], "caution": "Some of these results are doubtful; see the notes after them.", "structure": {"cell": {"a": 8.52, "c": 10.894}, "sites": [["Ag", "9b", 0.1667, 0.8333, 0], ["Ta", "3a", 0, 0, 0.1669], ["Se", "9b", 0.1588, 0.8412, 0.2408], ["S", "3a", 0, 0, 0.9541]], "relaxed_in": "r²SCAN+rVV10", "starting_structure": "a guess, made by putting other elements into another crystal's structure, and relaxing or resizing it with learned potentials"}, "values": {"conductivity_W_per_m_K": null}, "ground_state": {"method": "r²SCAN+rVV10", "program": "dft", "energy_above_hull_meV_per_atom": 37, "magnetic_order": "none"}, "notes_on_the_results": {"notes": ["The conductivity isn't settled, since at 600 K the calculated widths of its phonons are on average 9.5% of their frequencies, and we trust this perturbation theory only up to 8%. Without four-phonon scattering, whose calculated rates are unsure once they are so high, the mean width would be 3.2%. The fitted force constants give no imaginary phonon.", "The solution itself came to 0.64 W/(m K), as a mean over directions. That and the figures below may be far off, and count as no values. In our tests, crystals that were too anharmonic mostly came out at 0.4 to 0.9 times their measured conductivities, but CuI at 4 times. The force constants were fitted to the forces in 170 randomly displaced supercells, with Born charges found by perturbation theory with r²SCAN.", "By direction, the solution came to 0.59 W/(m K) in the plane of a and b, and 0.75 along c.", "The heat capacity is 1.43 MJ/(m³ K). In displacements as large as classical thermal motion's, the cubic forces are 29% of the harmonic ones. The strongest bonds set that figure, which says little of a loosely held atom. Over all the modes, most of which carry little heat, the phonons' widths are on average 9.5% of their frequencies, and would be 3.2% without four-phonon scattering. Four-phonon collisions make 51% of the scattering of those that carry the heat.", "Half of the heat is carried by phonons below 18 cm⁻¹, and nine tenths below 47, in a spectrum that reaches 387 and whose widest gap runs from 265 to 380. Half is carried by free paths of over 20 nm, in modes that hold 0.54% of the heat capacity. Half is carried by phonons that are faster than 1.5 km/s, and half by those that live longer than 11 ps. These medians follow whichever modes still carry the heat, so more scattering can raise them.", "By frequency, in steps of 10 cm⁻¹ from zero, the shares of the heat are 17, 38, 22, 5, 10 and 3%, with 4% above 60. By branch, counted from the lowest at each wavevector, the first 6 carry 26, 32, 22, 4, 6 and 6%, and the other 18 together 4%.", "These are the 8 modes with the largest shares of the heat on this mesh of 1,701 wavevectors, each with its number of equivalent wavevectors, its frequency, speed and lifetime, and their joint share: branch 2 at q = (1/9, 0, 0), ×6, 8 cm⁻¹, 1.9 km/s, 68 ps, 5.3%; branch 3 at q = (1/9, 0, 0), ×6, 13 cm⁻¹, 2.7 km/s, 29 ps, 4.8%; branch 3 at q = (0, 0, 1/7), ×2, 11 cm⁻¹, 2.4 km/s, 74 ps, 3.0%; branch 1 at q = (0, 1/9, 1/7), ×6, 8 cm⁻¹, 1.6 km/s, 60 ps, 2.8%; branch 2 at q = (1/9, 1/9, 1/7), ×12, 13 cm⁻¹, 1.9 km/s, 24 ps, 2.7%; branch 1 at q = (1/9, 0, 0), ×6, 7 cm⁻¹, 1.6 km/s, 48 ps, 2.6%; branch 3 at q = (1/9, 0, 1/7), ×6, 20 cm⁻¹, 2.8 km/s, 15 ps, 2.3%; branch 2 at q = (1/9, 0, 1/7), ×6, 7 cm⁻¹, 1.1 km/s, 99 ps, 2.2%. The modes nearest Γ also stand for the longer waves that the mesh misses, so their shares, and those of the lowest frequencies, depend on the mesh. The four-phonon rates are sampled at random, so the lifetime and share of a mode that is scattered mostly that way can be far off.", "It would be 137% higher without four-phonon scattering, the same with one isotope of each element, and 1% lower by relaxation times, which treat every collision as resisting the flow. The rise without four-phonon scattering is more than those collisions' share suggests, partly since it rests on modes with little other scattering, which are sampled coarsely. Tunnelling between modes gives 17% of it, or 0.11 W/(m K), which is left out of the shares of the heat above. Our own correction for the longest sound waves, which phono3py's mesh samples poorly, gives 11% of the conductivity. In grains of 100 nm, whose walls scatter every phonon, it is 0.51 W/(m K), or 80% as much. That includes 0.11 W/(m K) of tunnelling, which was calculated again with the walls' scattering added to the modes' widths. Of the heat in those grains, tunnelling aside, half is carried below 21 cm⁻¹ and nine tenths below 49, and the lowest three branches carry 73%. With tunnelling, the conductivity within such a grain is 0.48 W/(m K) along a, 0.48 along b and 0.58 along c. Tunnelling isn't calculated again for the mean values without four-phonon scattering and with one isotope of each element, but is held at 0.11 W/(m K).", "By the fitted force constants, the lowest optical mode at Γ is 32 cm⁻¹, moving the atoms mostly perpendicular to c, with 72% of its kinetic energy on Ag and 28% on Se; and the lowest mode of the waves that double the cell, at q = (0, 1/2, 1), is 13 cm⁻¹, with 71% of its kinetic energy on Ag and 26% on Se. Under 40 cm⁻¹ the fit can be off by tens of cm⁻¹, and can hide a weak instability. A mode can be low because its atoms are heavy, so these shares needn't show which atom is held most loosely.", "At 600 K its phonons are strongly damped. Heat then also shifts their frequencies, which is left out, and can change the value by a third or more.", "A separate calculation of its harmonic spectrum, by frozen waves, found no imaginary mode at its own wavevectors."]}, "run_times": {"this_property": ["Drawing of randomly displaced supercells: 2 s on 4 vCPUs (AMD EPYC).", "r²SCAN+rVV10 single point, 136 runs: from 7 s (24 atoms, 12 k-points) to 25 s (40 atoms, 18 k-points) on 16 vCPUs (AMD EPYC), summing to 28 min.", "r²SCAN+rVV10 single point, 38 runs: from 12 s (24 atoms, 2×2×2 k-mesh) to 28 s (32 atoms, 6 k-points) on 4 vCPUs (AMD EPYC), summing to 13 min.", "r²SCAN DFPT permittivity and Born charges with their ground state (8 atoms, 80 k-points, further k-points of its own for the field's response): 20 s on 16 vCPUs (AMD EPYC).", "phono3py and FourPhonon, phonon Boltzmann transport with three-phonon scattering and randomly sampled four-phonon processes, after a fit of force constants to given forces (8 atoms, 1,701 three-phonon q-points): 2.7 min on 16 vCPUs (AMD EPYC).", "Together these used 9.2 vCPU-hours."]}}